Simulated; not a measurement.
{"series": "Capture at the levels of In_Hf–H_i in monoclinic HfO₂", "what_changes": "the charge", "about": "These values are gathered from the members' own records, and the series may have further members that aren't given here. A pair of members is compared in the methods that have both. The methods disagree on it if two put it in opposite orders, each by more than any stated margin, and it's otherwise too close to tell if one is within that margin. Signs are counted likewise. A percentage is null where the mean size is within the margin. Agreement between methods doesn't show that they're right.", "quantities": [{"quantity": "the level above the valence band, in eV", "methods_and_checks": ["DFT, in supercells of 120 to 224 sites, with the screened hybrid HSE06, r²SCAN with 1/ε∞ of exact exchange (DD-r²SCAN), the middle-range hybrid HISS and plain r²SCAN. Each has its own band edges and its own curves, along the line between the two charges' minima. A small v is a vacancy. HSE06's levels passed their lab check, missing 55 measured ones, mostly in Si, Ge and GaN, by 0.13 eV on average (10% of the gap), while HISS's and r²SCAN's failed it. HSE06's differences within a host missed by 0.14 eV, nearly their own mean size, its only three in oxides were about 0.4 eV too shallow, and no gate oxide or silicon nitride was checked."], "members": [{"member": "(+1/0)", "note": "Its own record has further notes.", "HSE06": 0.4, "DD-r²SCAN": 0.83, "HISS": 0.86}, {"member": "(0/-1)", "note": "-1 is never the stable charge. It's outside the gap in r²SCAN.", "HSE06": 5.61, "DD-r²SCAN": 6.13, "HISS": 6.37, "r²SCAN": 4.74}], "agreement": {"margin": 0.03, "all methods": {"on_each_member's_sign": {"agree": 2, "disagree": 0}, "on_each_pair's_order": {"disagree": 0}}, "DD-r²SCAN against HSE06": {"on_each_member's_sign": {"agree": 2, "disagree": 0}, "on_each_pair's_order": {"disagree": 0}, "mean_difference": 0.475, "mean_absolute_difference_as_percent_of_the_mean_size": 15.8, "mean_absolute_difference_in_changes_between_members_as_percent_of_their_mean_size": 1.7}, "HISS against HSE06": {"on_each_member's_sign": {"agree": 2, "disagree": 0}, "on_each_pair's_order": {"disagree": 0}, "mean_difference": 0.61, "mean_absolute_difference_as_percent_of_the_mean_size": 20.3, "mean_absolute_difference_in_changes_between_members_as_percent_of_their_mean_size": 5.8}}}, {"quantity": "the mean of the two charges' relaxation energies, in eV", "methods_and_checks": ["DFT, in supercells of 120 to 224 sites, with the screened hybrid HSE06, r²SCAN with 1/ε∞ of exact exchange (DD-r²SCAN), the middle-range hybrid HISS and plain r²SCAN. Each has its own band edges and its own curves, along the line between the two charges' minima. A small v is a vacancy. These missed their lab check: 20 in HSE06, mostly in GaN, were too large by 0.17 eV on average (53% of their mean), as an offset and not a factor, though changes within a host were good to 28%."], "members": [{"member": "(+1/0)", "note": "Its own record has further notes. HSE06's, DD-r²SCAN's and HISS's rest on an extended curve.", "HSE06": 1.35, "DD-r²SCAN": 1.43, "HISS": 1.5}, {"member": "(0/-1)", "note": "-1 is never the stable charge. HSE06's, DD-r²SCAN's, HISS's and r²SCAN's rest on an extended curve.", "HSE06": 0.89, "DD-r²SCAN": 1.01, "HISS": 1.03}]}, {"quantity": "the classical barrier to capturing an electron, in eV, where the level is in the gap and the curves give one under 2.5", "methods_and_checks": ["DFT, in supercells of 120 to 224 sites, with the screened hybrid HSE06, r²SCAN with 1/ε∞ of exact exchange (DD-r²SCAN), the middle-range hybrid HISS and plain r²SCAN. Each has its own band edges and its own curves, along the line between the two charges' minima. A small v is a vacancy. These missed their lab check: half of 16 in HSE06 were 0.12 to 2.3 eV where the measured activation energy is under 0.09, so a high one doesn't show that the real capture is slow."], "members": [{"member": "(+1/0)", "note": "Its own record has further notes."}, {"member": "(0/-1)", "note": "-1 is never the stable charge. HSE06's, DD-r²SCAN's and HISS's rest on an extended curve.", "DD-r²SCAN": 0.06}]}]}